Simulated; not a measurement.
{"formula": "C16H24Br4N2Zn", "space_group": "P1", "property": "band gap", "method": {"name": "HSE06, without phonons or spin–orbit coupling, but for the values that name the coupling", "program": "dft", "known_error": "In our tests on crystals of molecules or rare-gas atoms, HSE06's gap was 2 to 4.6 eV narrower than our G₀W₀'s and 3.8 narrower than one measured band gap, though 0.3 above one edge of absorption."}, "notes": ["The change that spin–orbit coupling makes to the gap is from HSE06 made self-consistent with it.", "Coordinates of k are in the reciprocal axes of the conventional cell."], "structure": {"cell": {"a": 7.2, "b": 8.933, "c": 9.086, "alpha": 101.66, "beta": 113.76, "gamma": 95.59}, "sites": [["N", "1a", 0.0039, -0.0063, 0.0007], ["N", "1a", 0.4192, 0.812, 0.7784], ["H", "1a", 0.0525, 0.6806, 0.023], ["H", "1a", 0.0253, 0.1186, 0.5401], ["H", "1a", 0.0784, 0.1659, 0.8312], ["H", "1a", 0.1192, 0.3451, 0.2611], ["H", "1a", 0.1367, 0.5286, 0.7482], ["H", "1a", 0.2287, 0.2634, 0.5598], ["H", "1a", 0.2422, 0.3189, 0.0122], ["H", "1a", 0.3386, 0.516, 0.6844], ["H", "1a", 0.3735, 0.4863, 0.8811], ["H", "1a", 0.3677, 0.019, 0.5952], ["H", "1a", 0.3844, 0.7589, 0.6557], ["H", "1a", 0.3994, 1.0021, 0.294], ["H", "1a", 0.4119, 0.7211, 0.1135], ["H", "1a", 0.5443, 0.1765, 0.7647], ["H", "1a", 0.5673, 0.1674, 0.0376], ["H", "1a", 0.5801, 0.158, 0.3024], ["H", "1a", 0.6322, 1.016, 0.6811], ["H", "1a", 0.6575, 0.9869, 0.3599], ["H", "1a", 0.837, 0.6666, 0.0677], ["H", "1a", 0.815, 0.7018, 0.8751], ["H", "1a", 0.9841, 0.9424, 0.8816], ["H", "1a", 0.9716, 0.2911, 0.4758], ["H", "1a", 0.9744, 0.3153, 0.9125], ["H", "1a", 0.9663, 0.8893, 0.3202], ["Zn", "1a", 0.6445, 0.5833, 0.4518], ["C", "1a", -0.0073, 0.9648, 0.2479], ["C", "1a", 0.0452, 0.1268, 0.3125], ["C", "1a", 0.0572, 0.1511, 0.057], ["C", "1a", 0.0779, 0.219, 0.2146], ["C", "1a", 0.0679, 0.2029, 0.482], ["C", "1a", 0.0896, 0.2417, 0.9459], ["C", "1a", 0.3052, 0.5529, 0.7914], ["C", "1a", 0.3877, 0.7218, 0.872], ["C", "1a", 0.4294, 0.7928, 0.035], ["C", "1a", 0.4817, 0.9687, 0.8317], ["C", "1a", 0.4933, 0.9544, 0.0975], ["C", "1a", 0.5081, 0.0507, 0.7125], ["C", "1a", 0.5174, 0.0417, 0.9924], ["C", "1a", 0.5355, 0.0317, 0.2723], ["C", "1a", 0.9134, 0.7277, 0.0087], ["C", "1a", 0.9707, 0.8978, 0.0893], ["Br", "1a", 0.3126, 0.6603, 0.3799], ["Br", "1a", 0.6818, 0.4693, 0.206], ["Br", "1a", 0.68, 0.4058, 0.6218], ["Br", "1a", 0.9091, 0.8242, 0.6062]], "relaxed_in": "r²SCAN+rVV10", "starting_structure": "a measured one from the Crystallography Open Database"}, "values": {"band_gap_eV": 4.17, "gap_type": "indirect, but nearly direct", "valence_top_at": "zone-boundary point k = (0, 0.5, 0)", "conduction_bottom_at": "zone-boundary point k = (0.5, 0, −0.5)", "least_direct_gap_eV": 4.2, "least_direct_gap_at": "zone-boundary point k = (0, 0, 0.5)", "band_gap_with_spin_orbit_eV": 4.06, "gap_type_with_spin_orbit": "indirect", "valence_top_with_spin_orbit_at": "near k = (0.04, −0.13, 0)", "least_direct_gap_with_spin_orbit_eV": 4.1}, "ground_state": {"method": "r²SCAN+rVV10", "program": "dft", "energy_above_hull_meV_per_atom": 84, "band_gap_eV": 3.33, "magnetic_order": "none"}, "notes_on_the_results": {"notes": ["The remaining notes are on the crystal's structure and ground state.", "Its volume ends 6% smaller than in the measured structure from which it began. The calculation leaves out thermal and zero-point expansion."]}, "run_times": {"this_property": ["HSE06 single point with band energies, 2 runs (47 atoms): 21 s (8 k-points, bands at 4 k-points) and 28 s (12 k-points, bands at 6 k-points) on 16 vCPUs (AMD EPYC).", "r²SCAN+SOC single point with band energies (47 atoms, 18 k-points, with a search for the band edges over many further k-points): 24 s on 16 vCPUs (AMD EPYC).", "HSE06+SOC single point with band energies (47 atoms, 8 k-points, bands at 2 k-points): 95 s on 32 vCPUs (AMD EPYC).", "r²SCAN single point, 2 runs (47 atoms): 11 s (24 k-points) and 20 s (80 k-points) on 16 vCPUs (AMD EPYC).", "r²SCAN single point with band energies, 3 runs (47 atoms, 24 k-points): from 12 s (bands at 15 k-points) to 35 s (bands at 85 k-points) on 16 vCPUs (AMD EPYC), summing to 67 s.", "Together these used 96 vCPU-minutes."]}}